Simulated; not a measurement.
{"formula": "AgPbCdO4", "space_group": "Imma", "property": "band gap", "method": {"name": "HSE06, without phonons or spin–orbit coupling", "program": "dft", "known_error": "We have no test on such magnets, and in our tests on 44 magnetic insulators of 3d metals HSE06 missed the measured gap by 0.7 eV on average."}, "notes": ["Whether the gap is direct is judged in the zone of the magnetic cell, which is twice as large as the crystal's primitive cell and folds its bands.", "Spin–orbit coupling, which is left out, may narrow or close this gap.", "In our tests on 186 insulators with lead, it took 0.3 eV off the gap in the median, and up to 1.4.", "HSE06 with spin–orbit coupling isn't set up here for magnets.", "The remaining notes are on the crystal's structure and ground state.", "Without a U, r²SCAN can turn an insulating oxide or halide with moments into a metal.", "r²SCAN can give a metal moments that are too large, or that the real one lacks, and can choose the wrong order."], "caution": "The crystal's structure or ground state is in some doubt; see the notes after the results.", "structure": {"cell": {"a": 6.297, "b": 6.554, "c": 10.013}, "sites": [["Ag", "4c", 0.25, 0.25, 0.25], ["Pb", "4a", 0, 0, 0], ["Cd", "4e", 0, 0.25, 0.6522], ["O", "8h", 0, 0.0261, 0.2198], ["O", "8i", 0.2295, 0.25, 0.9868]], "relaxed_in": "r²SCAN", "starting_structure": "a calculated one from the Alexandria database"}, "values": {"band_gap_eV": 0.77, "gap_type": "indirect", "least_direct_gap_eV": 0.82, "band_gap_with_spin_orbit_eV": null, "sizes_of_the_largest_moments_within_atomic_spheres_μB": {"Ag": 0.5, "O": 0.24}}, "ground_state": {"method": "r²SCAN", "program": "dft", "energy_above_hull_meV_per_atom": 61, "band_gap_eV": 0.0, "band_gap_with_spin_orbit_eV": 0.0, "magnetic_order": "antiferromagnetic"}, "notes_on_the_results": {"notes": ["The structure was relaxed as a metal's, since r²SCAN leaves it no gap.", "The remaining notes are on the crystal's structure and ground state.", "In its magnetic order, a distortion shifts atoms by up to 0.02 Å, which is averaged out in the structure that is given."]}, "run_times": {"this_property": ["HSE06 single point with band energies, 3 runs (28 atoms, 45 k-points, spin-polarised): from 69 s (bands at 5 k-points) to 3.2 min (bands at 7 k-points) on 32 vCPUs, summing to 6.9 min.", "PBEsol+U single point, 2 runs (28 atoms, 8 k-points, spin-polarised): 7 to 8 s each on 4 vCPUs (AMD EPYC).", "PBEsol+U search for the lowest filling of the orbitals (28 atoms, 8 k-points, spin-polarised, light settings): 16 s on 4 vCPUs (AMD EPYC).", "Together these used 3.7 vCPU-hours."]}}